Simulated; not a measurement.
{"series": "SiCl* → Cl* + Si*, on the clean faces of conductors", "what_changes": "the face", "about": "These values are gathered from the members' own records, and the series may have further members that aren't given here. A pair of members is compared in the methods that have both. The methods disagree on it if two put it in opposite orders, each by more than any stated margin, and it's otherwise too close to tell if one is within that margin. Signs are counted likewise. A percentage is null where the mean size is within the margin. Agreement between methods doesn't show that they're right.", "quantities": [{"quantity": "the reaction's energy, in eV", "methods_and_checks": ["Plane-wave PAW DFT. rev-vdW-DF2 made the structures and vibrations, from starts that learned potentials proposed, and r²SCAN+rVV10, optB88-vdW and RPBE are single points on those structures. optB88-vdW is close kin to rev-vdW-DF2, so their agreement shows little, and RPBE has no dispersion, so it binds large fragments too weakly. A star marks what is adsorbed. Each fragment is alone in its cell on a clean face, where a film that grows is crowded and rough. Energies are electronic, with no zero-point energy unless they say so. Against 9 binding energies of H, O and small molecules on Ru, Rh and Ir, derived from measurements, the mean absolute error was 0.33 eV (29% of the mean size) in rev-vdW-DF2, 0.49 (43%) in r²SCAN+rVV10, 0.33 (29%) in optB88-vdW and 0.29 (25%) in RPBE. In rev-vdW-DF2, all of them were too strong. RPBE's error is mostly that of NH₃ and two alkanes, which it binds too weakly or not at all. In rev-vdW-DF2, 7 differences between them of over 0.2 eV (0.61 on average) were 25% off, and 100% had the right sign. So rev-vdW-DF2 missed our pass mark (0.2 eV and 25%, with differences under 50% off and 85% right in sign). Trends between faces are barely tested. No measured case had a halogen, a precursor or a large ligand, or was on Mo or a compound."], "members": [{"member": "C49-TiSi₂(021)", "rev-vdW-DF2": -0.18, "r²SCAN+rVV10": -0.22, "optB88-vdW": -0.23, "RPBE": 0.05}, {"member": "C54-TiSi₂(111)", "note": "Si* moves an atom of the slab by 0.77 Å, so it doesn't simply lie on the face as that was cut.", "r²SCAN+rVV10": -0.01, "optB88-vdW": -0.01}, {"member": "C54-TiSi₂(131)", "rev-vdW-DF2": -1.02, "r²SCAN+rVV10": -0.97, "optB88-vdW": -1.07, "RPBE": -0.91}, {"member": "Co(0001)", "rev-vdW-DF2": -0.11, "r²SCAN+rVV10": -0.19, "optB88-vdW": -0.08, "RPBE": 0.31}, {"member": "CoSi(100)", "rev-vdW-DF2": 0.03, "r²SCAN+rVV10": -0.03, "RPBE": -0.03}, {"member": "CoSi₂(110)", "rev-vdW-DF2": 0.43, "r²SCAN+rVV10": 0.47, "optB88-vdW": 0.31, "RPBE": 0.6}, {"member": "CoSi₂(111)", "rev-vdW-DF2": 0.26, "r²SCAN+rVV10": 0.38, "optB88-vdW": 0.25, "RPBE": 0.49}, {"member": "CsCl-type RuSi(110)", "rev-vdW-DF2": 0.71, "r²SCAN+rVV10": 0.86, "optB88-vdW": 0.72, "RPBE": 1.0}, {"member": "Cu(111)", "rev-vdW-DF2": 0.25, "r²SCAN+rVV10": 0.13, "optB88-vdW": 0.25, "RPBE": 0.6}, {"member": "HfSi(210)", "rev-vdW-DF2": -0.46, "r²SCAN+rVV10": -0.58, "optB88-vdW": -0.44, "RPBE": -0.55}, {"member": "Ir(111)", "rev-vdW-DF2": 0.51, "r²SCAN+rVV10": 0.52, "optB88-vdW": 0.57, "RPBE": 0.94}, {"member": "IrSi(011)", "rev-vdW-DF2": -0.21, "r²SCAN+rVV10": -0.24, "optB88-vdW": -0.2, "RPBE": -0.13}, {"member": "MnP-type RhSi(011)", "rev-vdW-DF2": -0.34, "r²SCAN+rVV10": -0.35, "optB88-vdW": -0.38, "RPBE": -0.28}, {"member": "Mo(110)", "rev-vdW-DF2": -0.86, "r²SCAN+rVV10": -0.9, "optB88-vdW": -0.84, "RPBE": -0.49}, {"member": "Mo(111)", "rev-vdW-DF2": -1.3, "r²SCAN+rVV10": -1.49, "optB88-vdW": -1.3, "RPBE": -1.08}, {"member": "Mo(321)", "rev-vdW-DF2": -1.4, "r²SCAN+rVV10": -1.53, "optB88-vdW": -1.4, "RPBE": -1.26}, {"member": "Mo₃Si(110)", "rev-vdW-DF2": -0.14, "r²SCAN+rVV10": -0.07, "optB88-vdW": -0.07, "RPBE": 0.12}, {"member": "Mo₅Si₃(110)", "rev-vdW-DF2": -0.14, "r²SCAN+rVV10": -0.13, "optB88-vdW": -0.09, "RPBE": 0.01}, {"member": "NbSi₂(10-12)", "rev-vdW-DF2": -0.1, "r²SCAN+rVV10": -0.1, "optB88-vdW": -0.16, "RPBE": 0.0}, {"member": "Ni(111)", "rev-vdW-DF2": 0.02, "r²SCAN+rVV10": -0.14, "optB88-vdW": 0.03, "RPBE": 0.39}, {"member": "NiSi(010)", "rev-vdW-DF2": 0.02, "r²SCAN+rVV10": -0.08, "optB88-vdW": 0.05, "RPBE": 0.17}, {"member": "NiSi(111)", "rev-vdW-DF2": -0.37, "r²SCAN+rVV10": -0.43, "optB88-vdW": -0.37, "RPBE": -0.32}, {"member": "NiSi₂(111)", "rev-vdW-DF2": -0.56, "r²SCAN+rVV10": -0.58, "optB88-vdW": -0.59, "RPBE": -0.55}, {"member": "PtSi(011)", "rev-vdW-DF2": -0.25, "r²SCAN+rVV10": -0.47, "optB88-vdW": -0.22, "RPBE": -0.34}, {"member": "Rh(100)", "rev-vdW-DF2": -0.25, "r²SCAN+rVV10": -0.38, "optB88-vdW": -0.2, "RPBE": 0.19}, {"member": "Rh(111)", "rev-vdW-DF2": 0.05, "r²SCAN+rVV10": -0.01, "optB88-vdW": 0.11, "RPBE": 0.49}, {"member": "Rh(211)", "rev-vdW-DF2": -0.41, "r²SCAN+rVV10": -0.42, "optB88-vdW": -0.4, "RPBE": -0.28}, {"member": "Ru(0001)", "rev-vdW-DF2": -0.36, "r²SCAN+rVV10": -0.42, "optB88-vdW": -0.31, "RPBE": 0.06}, {"member": "ScSi(010)", "rev-vdW-DF2": -1.16, "r²SCAN+rVV10": -1.39, "optB88-vdW": -1.19, "RPBE": -1.32}, {"member": "TaSi₂(10-12)", "rev-vdW-DF2": -0.1, "r²SCAN+rVV10": -0.12, "optB88-vdW": -0.16, "RPBE": 0.01}, {"member": "TiSi(210)", "rev-vdW-DF2": -0.25, "r²SCAN+rVV10": -0.33, "optB88-vdW": -0.25, "RPBE": -0.32}, {"member": "Ti₅Si₃(0001)", "note": "SiCl* has no spin in r²SCAN+rVV10, which would make the slab a stronger magnet. Its energy includes rev-vdW-DF2's change with spin less the clean slab's, of -0.01 eV. SiCl* had the program's warning on its electronic state: unconfirmed state. Cl* has no spin in r²SCAN+rVV10, which would make the slab a stronger magnet. Its energy includes rev-vdW-DF2's change with spin less the clean slab's, of -0.03 eV. Cl* had the program's warning on its electronic state: unconfirmed state. Si* has no spin in r²SCAN+rVV10, which would make the slab a stronger magnet. Its energy includes rev-vdW-DF2's change with spin less the clean slab's, of -0.01 eV. Si* had the program's warning on its electronic state: unconfirmed state.", "rev-vdW-DF2": -1.47, "r²SCAN+rVV10": -1.6, "optB88-vdW": -1.46, "RPBE": -1.27}, {"member": "W(110)", "rev-vdW-DF2": -0.7, "r²SCAN+rVV10": -0.77, "optB88-vdW": -0.65, "RPBE": -0.33}, {"member": "ZrSi₂(021)", "rev-vdW-DF2": -0.39, "r²SCAN+rVV10": -0.43, "optB88-vdW": -0.43, "RPBE": -0.15}, {"member": "hexagonal MoSi₂(10-11)", "rev-vdW-DF2": -0.2, "r²SCAN+rVV10": -0.31, "optB88-vdW": -0.21, "RPBE": 0.0}, {"member": "tetragonal MoSi₂(110)", "rev-vdW-DF2": -0.42, "r²SCAN+rVV10": -0.35, "optB88-vdW": -0.45, "RPBE": -0.19}, {"member": "tetragonal MoSi₂(112)", "note": "SiCl* moves distant atoms of the slab by up to 0.44 Å, so its energy may include a change of the face itself.", "rev-vdW-DF2": -0.59, "r²SCAN+rVV10": -0.56, "optB88-vdW": -0.61, "RPBE": -0.62}, {"member": "tetragonal WSi₂(112)", "rev-vdW-DF2": -0.58, "r²SCAN+rVV10": -0.56, "optB88-vdW": -0.51, "RPBE": -0.59}, {"member": "δ-Ni₂Si(100)", "note": "Si* moves an atom of the slab by 0.76 Å, so it doesn't simply lie on the face as that was cut.", "rev-vdW-DF2": -0.21, "r²SCAN+rVV10": -0.26, "optB88-vdW": -0.17, "RPBE": 0.03}]}, {"quantity": "the barrier, as the rise from the reactants to the highest of them, the top and the products, in eV", "methods_and_checks": ["Plane-wave PAW DFT. rev-vdW-DF2 made the structures and vibrations, from starts that learned potentials proposed, and r²SCAN+rVV10, optB88-vdW and RPBE are single points on those structures. optB88-vdW is close kin to rev-vdW-DF2, so their agreement shows little, and RPBE has no dispersion, so it binds large fragments too weakly. A star marks what is adsorbed. Each fragment is alone in its cell on a clean face, where a film that grows is crowded and rough. Energies are electronic, with no zero-point energy unless they say so. Against 15 barriers of small molecules on Ru, Rh, Ir and NiAl, derived from measurements (three are those of functionals that match molecular beams, one of them RPBE), the mean absolute error was 0.41 eV (46% of the mean size) in rev-vdW-DF2, 0.50 (55%) in r²SCAN+rVV10, 0.35 (39%) in optB88-vdW and 0.16 (18%) in RPBE. On average rev-vdW-DF2 put the 7 from the gas 0.56 eV (77%) too low, the 5 splittings on the surface 0.29 eV (31%) too low and the 3 recombinations 0.28 eV (22%) too high. In rev-vdW-DF2, 29 differences between them of over 0.2 eV (0.87 on average) were 58% off, and 86% had the right sign. So rev-vdW-DF2 missed our pass mark (0.2 eV and 25%, with differences under 50% off and 85% right in sign). RPBE met it. Trends between faces are barely tested. No measured case had a halogen, a precursor or a large ligand, or was on Mo or a silicide."], "members": [{"member": "C49-TiSi₂(021)", "rev-vdW-DF2": 0.71, "r²SCAN+rVV10": 0.82, "optB88-vdW": 0.74, "RPBE": 0.78}, {"member": "C54-TiSi₂(111)", "note": "Si* moves an atom of the slab by 0.77 Å, so it doesn't simply lie on the face as that was cut.", "rev-vdW-DF2": 0.44, "r²SCAN+rVV10": 0.55, "optB88-vdW": 0.38, "RPBE": 0.5}, {"member": "C54-TiSi₂(131)", "note": "The saddle's mode hardly changes the reacting Si–Cl distance, so it's mainly another motion, such as a turn, a slide or an approach to the slab.", "rev-vdW-DF2": 0.01, "r²SCAN+rVV10": 0.02, "optB88-vdW": 0.01, "RPBE": 0.02}, {"member": "Co(0001)", "rev-vdW-DF2": 0.47, "r²SCAN+rVV10": 0.44, "optB88-vdW": 0.47, "RPBE": 0.75}, {"member": "CoSi(100)", "rev-vdW-DF2": 0.09, "r²SCAN+rVV10": 0.1, "optB88-vdW": 0.09, "RPBE": 0.09}, {"member": "CoSi₂(110)", "rev-vdW-DF2": 0.95, "r²SCAN+rVV10": 1.23, "optB88-vdW": 0.86, "RPBE": 1.21}, {"member": "CoSi₂(111)", "rev-vdW-DF2": 0.64, "r²SCAN+rVV10": 0.96, "optB88-vdW": 0.52, "RPBE": 0.93}, {"member": "CsCl-type RuSi(110)", "rev-vdW-DF2": 0.82, "r²SCAN+rVV10": 0.99, "optB88-vdW": 0.79, "RPBE": 1.05}, {"member": "Cu(111)", "rev-vdW-DF2": 0.59, "r²SCAN+rVV10": 0.64, "optB88-vdW": 0.58, "RPBE": 0.89}, {"member": "HfSi(210)", "rev-vdW-DF2": 0.15, "r²SCAN+rVV10": 0.17, "optB88-vdW": 0.18, "RPBE": 0.18}, {"member": "Ir(111)", "rev-vdW-DF2": 0.93, "r²SCAN+rVV10": 1.12, "optB88-vdW": 0.92, "RPBE": 1.21}, {"member": "IrSi(011)", "note": "The saddle's mode hardly changes the reacting Si–Cl distance, so it's mainly another motion, such as a turn, a slide or an approach to the slab.", "rev-vdW-DF2": 0.41, "r²SCAN+rVV10": 0.5, "optB88-vdW": 0.36, "RPBE": 0.58}, {"member": "MnP-type RhSi(011)", "rev-vdW-DF2": 0.39, "r²SCAN+rVV10": 0.46, "optB88-vdW": 0.4, "RPBE": 0.49}, {"member": "Mo(110)", "note": "The saddle's mode hardly changes the reacting Si–Cl distance, so it's mainly another motion, such as a turn, a slide or an approach to the slab.", "rev-vdW-DF2": 0.36, "r²SCAN+rVV10": 0.41, "optB88-vdW": 0.37, "RPBE": 0.51}, {"member": "Mo(111)", "note": "In DFT a rough band between a minimum of the reactants and one of the products showed no saddle above both, so the top is the highest minimum on it.", "rev-vdW-DF2": 0.0, "r²SCAN+rVV10": 0.0, "optB88-vdW": 0.0, "RPBE": 0.0}, {"member": "Mo(321)", "note": "The saddle's mode hardly changes the reacting Si–Cl distance, so it's mainly another motion, such as a turn, a slide or an approach to the slab.", "rev-vdW-DF2": 0.01, "r²SCAN+rVV10": 0.0, "optB88-vdW": 0.02, "RPBE": 0.03}, {"member": "Mo₃Si(110)", "rev-vdW-DF2": 0.24, "r²SCAN+rVV10": 0.36, "optB88-vdW": 0.27, "RPBE": 0.39}, {"member": "Mo₅Si₃(110)", "note": "The saddle's mode hardly changes the reacting Si–Cl distance, so it's mainly another motion, such as a turn, a slide or an approach to the slab.", "rev-vdW-DF2": 0.93, "r²SCAN+rVV10": 1.09, "optB88-vdW": 0.94, "RPBE": 0.93}, {"member": "NbSi₂(10-12)", "rev-vdW-DF2": 0.69, "r²SCAN+rVV10": 0.89, "optB88-vdW": 0.71, "RPBE": 0.83}, {"member": "Ni(111)", "rev-vdW-DF2": 0.65, "r²SCAN+rVV10": 0.59, "optB88-vdW": 0.64, "RPBE": 0.92}, {"member": "NiSi(010)", "note": "The saddle's mode hardly changes the reacting Si–Cl distance, so it's mainly another motion, such as a turn, a slide or an approach to the slab.", "rev-vdW-DF2": 0.48, "r²SCAN+rVV10": 0.54, "optB88-vdW": 0.48, "RPBE": 0.63}, {"member": "NiSi(111)", "rev-vdW-DF2": 0.65, "r²SCAN+rVV10": 0.63, "optB88-vdW": 0.72, "RPBE": 0.76}, {"member": "NiSi₂(111)", "rev-vdW-DF2": 0.34, "r²SCAN+rVV10": 0.38, "optB88-vdW": 0.35, "RPBE": 0.43}, {"member": "PtSi(011)", "rev-vdW-DF2": 0.35, "r²SCAN+rVV10": 0.43, "optB88-vdW": 0.36, "RPBE": 0.45}, {"member": "Rh(100)", "rev-vdW-DF2": 0.76, "r²SCAN+rVV10": 0.82, "optB88-vdW": 0.76, "RPBE": 0.99}, {"member": "Rh(111)", "rev-vdW-DF2": 0.75, "r²SCAN+rVV10": 0.81, "optB88-vdW": 0.76, "RPBE": 1.06}, {"member": "Rh(211)", "rev-vdW-DF2": 0.48, "r²SCAN+rVV10": 0.52, "optB88-vdW": 0.5, "RPBE": 0.67}, {"member": "Ru(0001)", "rev-vdW-DF2": 0.45, "r²SCAN+rVV10": 0.49, "optB88-vdW": 0.47, "RPBE": 0.75}, {"member": "ScSi(010)", "note": "The Si–Cl distance is already 2.93 Å in the minimum before this saddle, as such a bond is stretched in the reactant too. ", "rev-vdW-DF2": 0.02, "r²SCAN+rVV10": 0.0, "optB88-vdW": 0.0, "RPBE": 0.0}, {"member": "TaSi₂(10-12)", "rev-vdW-DF2": 0.69, "r²SCAN+rVV10": 0.84, "optB88-vdW": 0.7, "RPBE": 0.87}, {"member": "TiSi(210)", "rev-vdW-DF2": 0.12, "r²SCAN+rVV10": 0.16, "optB88-vdW": 0.14, "RPBE": 0.16}, {"member": "Ti₅Si₃(0001)", "note": "SiCl* has no spin in r²SCAN+rVV10, which would make the slab a stronger magnet. Its energy includes rev-vdW-DF2's change with spin less the clean slab's, of -0.01 eV. SiCl* had the program's warning on its electronic state: unconfirmed state. Cl* has no spin in r²SCAN+rVV10, which would make the slab a stronger magnet. Its energy includes rev-vdW-DF2's change with spin less the clean slab's, of -0.03 eV. Cl* had the program's warning on its electronic state: unconfirmed state. Si* has no spin in r²SCAN+rVV10, which would make the slab a stronger magnet. Its energy includes rev-vdW-DF2's change with spin less the clean slab's, of -0.01 eV. Si* had the program's warning on its electronic state: unconfirmed state. The top has no spin in r²SCAN+rVV10, which would make the slab a stronger magnet. Its energy includes rev-vdW-DF2's change with spin less the clean slab's, of 0.00 eV. The top had the program's warning on its electronic state: unconfirmed state. ", "rev-vdW-DF2": 0.06, "r²SCAN+rVV10": 0.08, "optB88-vdW": 0.03, "RPBE": 0.06}, {"member": "W(110)", "note": "The saddle's mode hardly changes the reacting Si–Cl distance, so it's mainly another motion, such as a turn, a slide or an approach to the slab.", "rev-vdW-DF2": 0.4, "r²SCAN+rVV10": 0.46, "optB88-vdW": 0.41, "RPBE": 0.55}, {"member": "ZrSi₂(021)", "rev-vdW-DF2": 0.64, "r²SCAN+rVV10": 0.83, "optB88-vdW": 0.59, "RPBE": 0.93}, {"member": "hexagonal MoSi₂(10-11)", "rev-vdW-DF2": 0.68, "r²SCAN+rVV10": 0.84, "optB88-vdW": 0.7, "RPBE": 0.79}, {"member": "tetragonal MoSi₂(110)", "r²SCAN+rVV10": 0.18, "optB88-vdW": 0.02, "RPBE": 0.29}, {"member": "tetragonal MoSi₂(112)", "note": "The saddle's mode hardly changes the reacting Si–Cl distance, so it's mainly another motion, such as a turn, a slide or an approach to the slab. SiCl* moves distant atoms of the slab by up to 0.44 Å, so its energy may include a change of the face itself. On a rigid slab the saddle has no imaginary mode, so its lowest one is left out of the rates.", "rev-vdW-DF2": 0.3, "r²SCAN+rVV10": 0.52, "optB88-vdW": 0.23, "RPBE": 0.35}, {"member": "tetragonal WSi₂(112)", "rev-vdW-DF2": 0.32, "r²SCAN+rVV10": 0.39, "optB88-vdW": 0.35, "RPBE": 0.38}, {"member": "δ-Ni₂Si(100)", "note": "The saddle's mode hardly changes the reacting Si–Cl distance, so it's mainly another motion, such as a turn, a slide or an approach to the slab. Si* moves an atom of the slab by 0.76 Å, so it doesn't simply lie on the face as that was cut.", "rev-vdW-DF2": 0.32, "r²SCAN+rVV10": 0.32, "optB88-vdW": 0.35, "RPBE": 0.52}]}]}